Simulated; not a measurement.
{"formula": "SrBi2Cu2O4Se2", "space_group": "I4/mmm", "property": "orbital make-up of the electronic states", "method": {"name": "r²SCAN+rVV10, with Löwdin's projections of the states", "program": "our DFT code", "known_error": "In our tests on 61 crystals, our DFT code and VASP agreed within 0.05 eV on a centre and 1 point on a share nine times in ten, but another choice of orbitals often changes a share by 10 to 60% of itself, and typically moves a centre by 0.1 eV, or by 0.3 for an early metal's d and 0.7 for a metal's p."}, "notes": ["Our DFT code projects the states on free atoms' orbitals, made orthogonal by Löwdin's method, and our own script averages over energy, so counts and shares are approximate.", "A shell's centre is the mean energy of the middle 80% of its filled states, over all its element's atoms, and its marks are the means around their 10% and 90% points. Its count includes its share of the bonds, so a formally empty shell has one too.", "What a shell has below the lowest energy that is counted, as in the 2s bands of N, O and F, is left out, so its count can be short.", "Energies are from the Fermi level, and states are counted down to −12 eV, or −17 for Bi 6s. A shell may have gaps between its marks, so its centre is a mean and needn't be a level. Weight in a distant band can pull a mark far out, and the centre too.", "Densities of states are of both spins, and are converged to about 5%, except beside narrow peaks and in dips. Those at the Fermi level are averaged over about 0.1 eV, so beside a steep edge they take in its tail.", "The rest of the states lies in shells that aren't named, such as most elements' outer s, or in no orbital, as between the atoms. Most metals' empty p shells aren't projected on, so their neighbours' counts and shares take in part of that weight.", "The empty d shell of Sr is projected on for the shares, and not for the counts.", "The d shell of Sr is wide enough to take in part of the neighbours' states, so its weight at the Fermi level can be too high.", "These states are calculated without spin–orbit coupling, which would split Bi 6p and Se 4p.", "The remaining notes are on the crystal's structure and ground state.", "r²SCAN binds monovalent Cu in oxides too weakly against divalent Cu and the metal, by about 0.1 eV for each Cu atom in our test against measurement. So it makes Cu₂O unstable against CuO and Cu, though the real one is stable."], "values": {"filled_shells": {"Bi 6s": {"electrons_per_atom": 1.6, "centre_eV": -8.35, "lower_mark_eV": -10.1, "upper_mark_eV": -1.6}, "Bi 6p": {"electrons_per_atom": 1.5, "centre_eV": -3.23, "lower_mark_eV": -4.9, "upper_mark_eV": -1.0}, "Cu 3d": {"electrons_per_atom": 9.6, "centre_eV": -2.56, "lower_mark_eV": -4.0, "upper_mark_eV": -1.0}, "O 2p": {"electrons_per_atom": 5.0, "centre_eV": -1.98, "lower_mark_eV": -4.6, "upper_mark_eV": -0.5}, "Se 4p": {"electrons_per_atom": 4.7, "centre_eV": -3.05, "lower_mark_eV": -5.2, "upper_mark_eV": -0.4}}, "states_at_the_fermi_level_per_eV_per_atom": 0.55, "mean_states_per_eV_per_atom_in_ranges_from_the_fermi_level": {"−1.5 to 0 eV": 0.91, "−0.3 to 0 eV": 0.78, "0 to 0.3 eV": 0.34, "0 to 1.5 eV": 0.12}, "shares_at_the_fermi_level_percent": {"O 2p": 38, "Se 4p": 34, "Cu 3d": 19, "Bi 6s": 4, "Bi 6p": 2, "Sr 4d": 1, "the rest": 3}, "states_at_the_fermi_level_per_eV_per_atom_of_its_element": {"Sr 4d": 0.053, "Bi 6s": 0.11, "Bi 6p": 0.053, "Cu 3d": 0.57, "O 2p": 0.58, "Se 4p": 1.02}}, "structure": {"cell": {"a": 3.875, "c": 26.252}, "sites": [["Sr", "2a", 0, 0, 0], ["Bi", "4e", 0, 0, 0.3994], ["Cu", "4d", 0, 0.5, 0.25], ["O", "8g", 0, 0.5, 0.0626], ["Se", "4e", 0, 0, 0.1939]], "relaxed_in": "r²SCAN+rVV10", "starting_structure": "a calculated one from the Alexandria database"}, "ground_state": {"method": "r²SCAN+rVV10", "program": "our DFT code", "energy_above_hull_meV_per_atom": 78, "magnetic_order": "none"}, "notes_on_the_results": {"notes": ["Within 1.5 eV of the Fermi level the density of states, per eV and atom and averaged over about 0.1 eV, is highest (1.24) at −1.05 eV. It stays above half of that from −1.28 to −0.03 eV. Within 1.5 eV of the Fermi level it is lowest (0.000) at +1.30 eV."]}, "run_times": {"this_property": ["Our DFT code, r²SCAN+rVV10 single point with density of states, 2 runs (11 atoms, 9×9×9 k-mesh, 17×17×17 k-mesh for the density of states): 56 to 69 s each on 16 vCPUs (Intel Xeon).", "Of these, the runs added for the analysis of the shells (methods run: r²SCAN+rVV10) used 18 vCPU-minutes.", "Of these, the runs added for the analysis of the Fermi level (methods run: r²SCAN+rVV10) used 15 vCPU-minutes.", "A calculation may also rest on runs that weren't added for it."]}}